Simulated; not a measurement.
{"formula": "Ag2Br3Cl", "space_group": "Pm", "property": "plasma frequency and Fermi velocity", "method": {"name": "r²SCAN+rVV10", "program": "The DFT code and BoltzTraP2 26.3.1", "known_error": "In our tests on 28 metals, its plasma frequencies missed the measured ones by 13% in the median and were mostly too high, most of all in the magnets Fe and FeSn, at 1.7 and 2.6 times the measured."}, "notes": ["BoltzTraP2 interpolated the bands from 10450 irreducible k-points. The sums over the Fermi surface are at 300 K, without spin–orbit coupling. The plasma frequency is Drude's, unscreened. All electrons are taken to have one mean free path λ, which isn't calculated. Correlations that make electrons heavier are left out.", "These are the figures of the magnetic order that is given, and can change much with that order.", "The remaining notes are on the crystal's structure and ground state.", "Without a U, r²SCAN+rVV10 can turn an insulating oxide or halide with moments into a metal.", "r²SCAN+rVV10 can give a metal moments that are too large, or that the real one lacks, and can choose the wrong order."], "caution": "Some of these results are doubtful; see the notes after them.", "structure": {"cell": {"a": 6.873, "b": 3.698, "c": 6.961, "beta": 116.49}, "sites": [["Ag", "1a", 0, 0, 0], ["Ag", "1b", 0.4908, 0.5, 0.4954], ["Br", "1a", 0.2324, 0, 0.5074], ["Br", "1a", 0.753, 0, 0.4914], ["Br", "1b", 0.7351, 0.5, 1.0018], ["Cl", "1b", 0.246, 0.5, 0.0053]], "relaxed_in": "r²SCAN+rVV10", "starting_structure": "a calculated one from the Open Quantum Materials Database"}, "values": {"plasma_frequency_eV": 2.09, "rms_fermi_velocity_1e5_m_per_s": 3.05, "resistivity_times_mean_free_path_1e-16_ohm_m2": 38.3, "lowest_plasma_frequency_eV": 0.16, "highest_plasma_frequency_eV": 2.88, "resistivity_times_mean_free_path_along_best_axis_1e-16_ohm_m2": 21.8, "resistivity_times_mean_free_path_along_worst_axis_1e-16_ohm_m2": null}, "ground_state": {"method": "r²SCAN+rVV10", "program": "dft", "energy_above_hull_meV_per_atom": 21, "magnetic_order": "antiferromagnetic"}, "notes_on_the_results": {"notes": ["The plasma frequency is 2.88 eV along a, 2.18 along b and 0.16 normal to the ab plane, with a root mean square of 2.09. On their own k-mesh, these sums have 0.47 states per eV and atom at the Fermi level.", "The resistivity times λ is 21.8 × 10⁻¹⁶ Ω m² along a, 31.0 along b and 4500 normal to the ab plane, with a harmonic mean of 38.3. A product of over 999 isn't given as a value, since it is only rough, and the k-mesh's noise can make it far too low.", "A plasma frequency under 0.2 eV may be mostly the k-mesh's noise."]}, "run_times": {"this_property": ["r²SCAN+rVV10 single point with band energies, 39 runs (12 atoms, 270 k-points, spin-polarised): from 69 s (bands at 72 k-points) to 3.0 min (bands at 523 k-points) on 16 vCPUs (Intel Xeon), summing to 81 min.", "BoltzTraP2, band interpolation and Boltzmann transport, 4 runs (12 atoms, 8 bands): from 2 s (72 irreducible k-points) to 8 s (1,313 irreducible k-points) on 4 vCPUs (AMD EPYC), summing to 16 s.", "BoltzTraP2, band interpolation and Boltzmann transport, 2 runs (12 atoms, 8 bands): 31 s (3,744 irreducible k-points) and 5.7 min (10,450 irreducible k-points) on 32 vCPUs (AMD EPYC).", "Together these used 25 vCPU-hours."]}}